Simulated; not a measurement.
{"formula": "Tl2Pb2OsO6", "space_group": "C2/m", "property": "electric field gradients and quadrupole couplings", "method": {"name": "r²SCAN", "program": "dft", "known_error": "These runs use the DFT code's usual PAW data, as the ground state did."}, "notes": ["The gradients are for atoms at rest. Vzz is the tensor's principal value of largest size. A coupling is the size of eQVzz/h, for the isotope's tabulated quadrupole moment Q (Stone, IAEA, INDC(NDS)-0833, 2021). A site's number counts its element's sites in the structure's order.", "Spin–orbit coupling is left out, which can move the gradients at and beside Tl, Pb and Os. In our tests it moved some heavy elements' by next to nothing, and Bi's in Bi₂Se₃ by over half.", "The gradients are those of the magnetic state, whose order, uneven filling of the orbitals or slight distortion can give a site a gradient or an asymmetry that the structure's symmetry forbids. Where it makes a site's atoms differ, the largest is given. An NQR line leaves out the hyperfine field of that order, which would split it.", "The gradient at Os depends on how its open d shell is filled, which spin–orbit coupling, left out here, can change. In our tests on four salts of Fe with nearly degenerate d orbitals, the splittings were mostly 1.6 to 3 times too large.", "The remaining notes are on the crystal's structure and ground state.", "Without a U, r²SCAN can turn an insulating oxide or halide with moments into a metal.", "The magnetic orders were compared without spin–orbit coupling, which is strong on Os, and can change which is lowest.", "r²SCAN can give a metal moments that are too large, or that the real one lacks, and can choose the wrong order."], "caution": "Some of these results are doubtful; see the notes after them.", "structure": {"cell": {"a": 6.409, "b": 10.081, "c": 6.385, "beta": 103.62}, "sites": [["Tl", "4g", 0, 0.1714, 0], ["Pb", "4h", 0, 0.3361, 0.5], ["Os", "2c", 0, 0, 0.5], ["O", "4i", 0.1694, 0, 0.2857], ["O", "8j", 0.1795, 0.1412, 0.6554]], "relaxed_in": "r²SCAN", "starting_structure": "a calculated one from the Alexandria database"}, "values": {"sites": {"Tl": {"Vzz_1e21_V_per_m2": 13.9, "asymmetry": 0.59}, "Pb": {"Vzz_1e21_V_per_m2": 29.5, "asymmetry": 0.47}, "Os": {"Vzz_1e21_V_per_m2": 4.76, "asymmetry": 0.09, "Vzz_axis": "at 52° to its shortest bond (to O)", "isotope": "189Os", "quadrupole_coupling_size_MHz": 98.9, "highest_NQR_line_MHz": 49.5}, "O1": {"Vzz_1e21_V_per_m2": 2.08, "asymmetry": 0.08, "isotope": "17O", "quadrupole_coupling_size_MHz": 1.28, "highest_NQR_line_MHz": 0.385}, "O2": {"Vzz_1e21_V_per_m2": -3.23, "asymmetry": 0.78, "isotope": "17O", "quadrupole_coupling_size_MHz": 2.0, "highest_NQR_line_MHz": 0.548}}}, "ground_state": {"method": "r²SCAN", "program": "dft", "energy_above_hull_meV_per_atom": 75, "magnetic_order": "ferromagnetic"}, "notes_on_the_results": {"notes": ["By Löwdin's projections in the DFT code, Os's d orbitals hold 5.67 electrons, and dxy + dx²−y² − (dxz + dyz)/2 − dz² is −0.01, with z along the axis of Vzz. These counts move charge from anions to cations, so they compare only between sites with like neighbours, and to about 0.03 electron. A positive imbalance makes Vzz more positive, but uneven p orbitals, which aren't counted, often outweigh it.", "At Tl, Pb, O1 and O2, a coarser mesh of k-points may change the gradient by up to a quarter, or by 0.04 × 10²¹ V/m² where it is small.", "We haven't compared a gradient at Tl, Pb and Os with measurement, so the known error doesn't cover it."]}, "run_times": {"this_property": ["r²SCAN single point with electric field gradients (11 atoms, 1,000 k-points, spin-polarised): 74 s on 16 vCPUs (Intel Xeon).", "r²SCAN single point with electric field gradients on a coarser k-mesh as a check (11 atoms, 480 k-points, spin-polarised): 42 s on 16 vCPUs (Intel Xeon).", "r²SCAN single point (11 atoms, 512 k-points, spin-polarised): 2.1 min on 16 vCPUs (Intel Xeon).", "Together these used 65 vCPU-minutes."]}}